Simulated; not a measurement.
{"formula": "Ba4InN", "space_group": "Cmcm", "property": "orbital make-up of the electronic states", "method": {"name": "r²SCAN+rVV10, with Löwdin's projections of the states", "program": "our DFT code", "known_error": "In our tests on 61 crystals, our DFT code and VASP agreed within 0.05 eV on a centre and 1 point on a share nine times in ten, but another choice of orbitals often changes a share by 10 to 60% of itself, and typically moves a centre by 0.1 eV, or by 0.3 for an early metal's d and 0.7 for a metal's p."}, "notes": ["Our DFT code projects the states on free atoms' orbitals, made orthogonal by Löwdin's method, and our own script averages over energy, so counts and shares are approximate.", "A shell's centre is the mean energy of the middle 80% of its filled states, over all its element's atoms, and its marks are the means around their 10% and 90% points. Its count includes its share of the bonds, so a formally empty shell has one too.", "What a shell has below the lowest energy that is counted, as in the 2s bands of N, O and F, is left out, so its count can be short.", "Energies are from the Fermi level, and states are counted down to −12 eV, or −17 for Ba 5p and In 5s. A shell may have gaps between its marks, so its centre is a mean and needn't be a level. Weight in a distant band can pull a mark far out, and the centre too.", "Densities of states are of both spins, and are converged to about 5%, except beside narrow peaks and in dips. Those at the Fermi level are averaged over about 0.1 eV, so beside a steep edge they take in its tail.", "The rest of the states lies in shells that aren't named, such as most elements' outer s, or in no orbital, as between the atoms. Most metals' empty p shells aren't projected on, so their neighbours' counts and shares take in part of that weight.", "The empty d shell of Ba is projected on for the shares, and not for the counts.", "The d shell of Ba is wide enough to take in part of the neighbours' states, so its weight at the Fermi level can be too high.", "These states are calculated without spin–orbit coupling, which would split Ba 5p and In 5p.", "The remaining notes are on the crystal's structure and ground state.", "r²SCAN+rVV10 can give a metal moments that are too large, or that the real one lacks, and can choose the wrong order."], "structure": {"cell": {"a": 5.613, "b": 20.9, "c": 7.799}, "sites": [["Ba", "4a", 0, 0, 0], ["Ba", "4c", 0, 0.4177, 0.25], ["Ba", "8f", 0, 0.1782, 0.5016], ["In", "4c", 0, 0.6016, 0.25], ["N", "4c", 0, 0.9007, 0.25]], "relaxed_in": "r²SCAN+rVV10", "starting_structure": "a calculated one from the Alexandria database"}, "values": {"filled_shells": {"Ba 5p": {"electrons_per_atom": 6.0, "centre_eV": -13.94, "lower_mark_eV": -14.6, "upper_mark_eV": -13.2}, "In 5s": {"electrons_per_atom": 1.7, "centre_eV": -4.67, "lower_mark_eV": -5.0, "upper_mark_eV": -4.1}, "In 5p": {"electrons_per_atom": 3.3, "centre_eV": -0.56, "lower_mark_eV": -1.2, "upper_mark_eV": -0.2}, "N 2p": {"electrons_per_atom": 4.7, "centre_eV": -1.77, "lower_mark_eV": -2.4, "upper_mark_eV": -1.1}}, "states_at_the_fermi_level_per_eV_per_atom": 0.62, "mean_states_per_eV_per_atom_in_ranges_from_the_fermi_level": {"−1.5 to 0 eV": 0.86, "−0.3 to 0 eV": 0.79, "0 to 0.3 eV": 0.49, "0 to 1.5 eV": 0.65}, "shares_at_the_fermi_level_percent": {"Ba 5d": 53, "In 5p": 33, "N 2p": 3, "the rest": 11}, "states_at_the_fermi_level_per_eV_per_atom_of_its_element": {"Ba 5d": 0.49, "In 5s": 0.017, "In 5p": 1.24, "N 2p": 0.12}}, "ground_state": {"method": "r²SCAN+rVV10", "program": "our DFT code", "energy_above_hull_meV_per_atom": 15, "magnetic_order": "ferromagnetic"}, "notes_on_the_results": {"notes": ["Within 1.5 eV of the Fermi level the density of states, per eV and atom and averaged over about 0.1 eV, is highest (1.18) at −1.35 eV. It stays above half of that from −1.68 to −0.93 eV, which reaches beyond those 1.5 eV. Within 1.5 eV of the Fermi level it is lowest (0.22) at +0.40 eV."]}, "run_times": {"this_property": ["Our DFT code, r²SCAN+rVV10 single point with density of states, 2 runs (12 atoms, 245 k-points, 1,296-point k-mesh for the density of states, spin-polarised): 2.5 to 2.7 min each on 16 vCPUs (AMD EPYC).", "Of these, the runs added for the analysis of the shells (methods run: r²SCAN+rVV10) used 43 vCPU-minutes.", "Of these, the runs added for the analysis of the Fermi level (methods run: r²SCAN+rVV10) used 40 vCPU-minutes.", "A calculation may also rest on runs that weren't added for it."]}}